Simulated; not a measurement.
{"formula": "Rb6H5I", "space_group": "C2/m", "property": "effective masses", "method": {"name": "r²SCAN+rVV10 without spin–orbit coupling or phonons, as the bare bands' conductivity masses, averaged over each edge's carriers at 300 K", "program": "The DFT code and BoltzTraP2 26.3.1", "known_error": "We have no test on bands as narrow as its holes', whose masses depend strongly on the functional, and whose real carriers often hop as small polarons, while in our tests the electrons' masses of 12 semiconductors were 8% off HSE06's."}, "notes": ["A carrier's mass is the harmonic mean over directions.", "The distance to the next band is the least at one k-point, among the states within 0.1 eV of the edge.", "Coordinates of k are in the reciprocal axes of the conventional cell.", "The remaining notes are on the crystal's structure and ground state.", "The gap in r²SCAN+rVV10 is typically 20 to 30% too narrow, by our tests."], "values": {"electron_mass_mₑ": 1.6, "electron_masses_by_direction_mₑ": {"at 5° from the normal to the bc plane": 1.3, "at 5° from c": 1.5, "along b": 2.4}, "electron_density_of_states_mass_mₑ": 2.3, "effective_density_of_conduction_states_at_300_K_per_cm3": 8.6e+19, "conduction_bottom_at": "zone-boundary point k = (0, 1, 0)", "distance_to_the_next_conduction_band_eV": 0.21, "hole_mass_mₑ": 4.0, "hole_masses_by_direction_mₑ": {"at 16° from the normal to the ab plane": 2.5, "along b": 5.6, "at 16° from a": 5.8}, "hole_density_of_states_mass_mₑ": 4.9, "effective_density_of_valence_states_at_300_K_per_cm3": 2.7e+20, "valence_top_at": "Γ", "distance_to_the_next_valence_band_eV": 0.0}, "structure": {"cell": {"a": 7.733, "b": 13.308, "c": 7.654, "beta": 109.88}, "sites": [["Rb", "4i", 0.2303, 0, 0.7847], ["Rb", "8j", 0.2187, 0.1877, 0.2436], ["H", "2a", 0, 0, 0], ["H", "4g", 0, 0.3368, 0], ["H", "4h", 0, 0.1689, 0.5], ["I", "2d", 0, 0.5, 0.5]], "relaxed_in": "r²SCAN+rVV10", "starting_structure": "a calculated one from the Alexandria database"}, "ground_state": {"method": "r²SCAN+rVV10", "program": "dft", "energy_above_hull_meV_per_atom": 44, "magnetic_order": "none"}, "run_times": {"this_property": ["r²SCAN+rVV10 single point with band energies, 5 runs (12 atoms, 3×3×3 k-mesh): from 7 s (bands at 52 k-points) to 20 s (bands at 320 k-points) on 16 vCPUs (Intel Xeon), summing to 61 s.", "BoltzTraP2, band interpolation and Boltzmann transport (12 atoms, 8 bands, 573 irreducible k-points): 5 s on 4 vCPUs (Intel Xeon).", "Together these used 17 vCPU-minutes."]}}